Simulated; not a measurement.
{"formula": "Sr2ZnGe3", "space_group": "P6_3/mmc", "property": "relaxed structure and formation energy", "method": {"name": "r²SCAN", "program": "dft", "known_error": "On alloys and other crystals with few anions or none in our tests, it missed measured formation enthalpies by 0.05 eV per atom and volumes by 1.5% on average. Its competing phases and elements may have used any of our builds. Put on one zero, their energies agreed within 0.13 meV per atom in nine of ten, but about one magnetic run in fifty ended in another state."}, "notes": ["A learned potential took the relaxation's first steps, and DFT finished it. No distortion of lower symmetry was looked for, except any that an order of spins or orbitals brings, so the crystal may be unstable against one.", "The hull is built from a list of measured and predicted phases of these elements, in the same method. Most of those were relaxed by a learned potential and then loosely by DFT, which in a few left the potential's cell as it was.", "A label such as Ge1 counts that element's sites, in the structure's order.", "The formation energy is relative to fcc Sr (ferromagnetic in r²SCAN, unlike the real metal; the moments lower that metal by about 8 meV per Sr atom), hcp Zn and diamond Ge."], "caution": "Some of these results are doubtful; see the notes after them.", "structure": {"cell": {"a": 4.262, "c": 18.937}, "sites": [["Sr", "4e", 0, 0, 0.1312], ["Zn", "2c", "1/3", "2/3", 0.25], ["Ge", "2d", "1/3", "2/3", 0.75], ["Ge", "4f", "1/3", "2/3", 0.0249]], "relaxed_in": "r²SCAN", "before_relaxation": {"source": "a calculated one, made by putting other elements into a structure from the Materials Project or the Crystallography Open Database and relaxing it with the learned potential PET-OMat", "space_group": "P6_3/mmc", "cell": {"a": 4.323, "c": 18.856}, "sites": [["Sr", "4e", 0, 0, 0.1303], ["Zn", "2c", "1/3", "2/3", 0.25], ["Ge", "2d", "1/3", "2/3", 0.75], ["Ge", "4f", "1/3", "2/3", 0.0236]]}}, "values": {"formation_energy_eV_per_atom": -0.601, "energy_above_hull_meV_per_atom": 3, "cohesive_energy_eV_per_atom": 3.38, "band_gap_eV": 0.0, "states_at_fermi_level_per_eV_per_atom": 0.09, "unenhanced_sommerfeld_coefficient_mJ_per_K2_per_mol_of_atoms": 0.22, "density_g_per_cm3": 5.11, "volume_Å3_per_atom": 24.83, "magnetic_order": "none", "dimensions_of_bonding": 3, "is_polar": false, "nearest_neighbours_Å": {"Zn–Ge": 2.46, "Ge–Ge": 2.64, "Sr–Ge": 3.18}, "neighbours": {"Sr": "6 Ge (3 at 3.18 and 3 at 3.33 Å) and 3 Zn at 3.33 Å [3 more Ge at 3.85 Å]", "Zn": "3 Ge at 2.46 Å and 6 Sr at 3.33 Å", "Ge1": "3 Zn at 2.46 Å and 6 Sr at 3.33 Å", "Ge2": "3 Ge at 2.64 Å and 3 Sr at 3.18 Å"}, "lowest_mixture_of_other_formulas": [{"formula": "Sr3Zn2Ge4", "space_group": "C2/m", "share_of_atoms": 0.75, "formation_energy_eV_per_atom": -0.615, "structure_is_from": "Alexandria"}, {"formula": "SrGe2", "space_group": "P-3m1", "share_of_atoms": 0.25, "formation_energy_eV_per_atom": -0.572, "structure_is_from": "the Materials Project"}], "energy_above_that_mixture_meV_per_atom": 3}, "notes_on_the_results": {"notes": ["The states at the Fermi level are averaged over about 0.1 eV. Its bands overlap so little that this average may be what gives it most of them, so they and the Sommerfeld coefficient are only rough.", "Another structure of this formula, one from Alexandria in space group Fmmm, lies 23 meV per atom above the crystal.", "No moments survive from a start with parallel spins.", "It has no gap, as the valence and conduction bands overlap, by at least 0.16 eV.", "Its bands, in r²SCAN, touch or overlap only slightly, and that functional can close a real gap."]}, "run_times": {"relaxation_and_ground_state": ["The learned potential PET-MAD, first guess at the structure, which DFT may not use (12 atoms): 12 s on 4 vCPUs (Intel Xeon).", "r²SCAN single point, 4 runs (12 atoms): from 9 s (128 k-points, light settings) to 16 s (128 k-points, spin-polarised, light settings) on 4 vCPUs (AMD EPYC), summing to 55 s.", "r²SCAN relaxation (12 atoms, 162 k-points, 6 steps): 11 s on 16 vCPUs (AMD EPYC).", "r²SCAN single point with band energies, 2 runs (12 atoms, 243 k-points): 11 s (bands at 96 k-points) and 13 s (bands at 245 k-points) on 16 vCPUs (AMD EPYC).", "r²SCAN single point with band energies, 2 runs (12 atoms, 243 k-points): 21 s (bands at 21 k-points) and 25 s (bands at 31 k-points) on 4 vCPUs (AMD EPYC).", "Together these used 17 vCPU-minutes."]}}